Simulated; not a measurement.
{"title": "On LaF₃(0001), one La atom takes 2 NMe₂ in exchange for the surface's halide", "sort": "ligand exchange", "process": "A model of a step in thermal atomic layer etching. Materials and reagents are varied systematically, so this pair needn't be a known or workable etch.", "surface": "LaF₃(0001). The reacting atom is one of the top La atoms, chosen for its low coordination. It starts with 9 F as neighbours, of which no F is terminal.", "notation": "Each energy is that of its equation's right side less the left, so it's negative where energy is released. What isn't in square brackets is a gas. NMe₂ is dimethylamide.", "series": [{"series": "On fluorides and fluorinated surfaces, a metal atom takes 2 NMe₂ in exchange for the surface's halide", "what_changes": "the surface", "here": "LaF₃(0001)"}, {"series": "On LaF₃(0001), one La atom takes 2 of an anionic ligand in exchange for the surface's halide", "what_changes": "the ligand", "here": "NMe₂"}, {"series": "On LaF₃(0001), one La atom takes one NMe₂ after another", "what_changes": "their number", "here": 2}], "method": {"slab": "The slab was cut from the crystal, at r²SCAN+rVV10's lattice, as a stoichiometric and nonpolar one whose ending the learned potential PET-MAD chose. Both its sides were relaxed in r²SCAN+rVV10 before its lowest atoms were held. For this record DFT relaxed all but the 24 held atoms of the slab's 108 (La₂₇F₈₁), in a periodic cell of 12.39 by 12.39 Å at 60° (1.33 nm²) that is 30 Å high.", "dft": "Plane-wave PAW DFT in our DFT code, with a cutoff of 570 eV (around which the plane waves fade out), the Γ point alone, Gaussian smearing of 0.02 eV and a dipole correction. Each gas is one molecule in a box, at the same cutoff. Structures were converged on r²SCAN+rVV10's own forces, to 0.03 eV/Å unless a doubt says otherwise, by our optimiser, in which a learned potential only chooses the next point. Each energy is then a single point with a search for lower electronic states, magnetic ones included. The values in HSE06-D3(BJ), rev-vdW-DF2, RPBE and ωB97M-V are such single points on r²SCAN+rVV10's structures, and not those methods' own minima or saddles. RPBE has no dispersion term, so can put a state that dispersion binds, as it does a large adsorbed molecule, far too high.", "search": "Each changed surface was searched with the potential PET-MAD-S 1.6, learned from r²SCAN without spin, with D3(BJ) added, in 144 to 480 relaxations from random starts, short hot dynamics, ligands placed anew and hops of anions. Only forms in which every ligand is whole and bonded to the reacting atom, and no other metal atom has moved by over 1.6 Å, were counted. Those counts include a deeper search, from new starts and with more moves of anions, for the surface with 2 NMe₂ on its La atom and 2 F fewer and the surface without its La atom and 3 F. The vacancy was also searched without the limit on moves, which gained 0.1 eV at most. Molecules' shapes and spins were searched with the learned potential OrbMol-v2. DFT relaxed the lowest one or few of each, and its own lowest is given. A lower form may exist.", "crystal": "The bulk crystal is LaF₃ in the space group P-3c1, relaxed in r²SCAN+rVV10, with a 4×4×3 mesh of k-points."}, "known_errors": ["This sort missed our check against the temperatures at which chlorosilanes and TiCl₄ begin to etch fluoride powders, which tests only an order. Over 17 cases, the energy of an atom's whole removal from one flat face in r²SCAN+rVV10 put 28 of 38 like pairs (74%) in the measured order, where the mark was 75% and chance gives 50%. Those cases rest on seven slabs, and no other ligand or sort of surface was tested.", "A search with twice the effort and another seed led DFT to a form of one of the changed surfaces over 0.1 eV lower in 11 of 46 repeated cases (by up to 1.33 eV). Those repeats were made without any deeper search. On halides, slabs with 1.5 to 2.1 times the atoms changed 12 cases' energies by 0.076 eV on average (2.1% of their mean size), and by at most 0.22. VASP, on the same structures and where it found the same total moments, changed 26 cases' energies by 0.035 eV on average (1.3% of their mean size), and by at most 0.18. A finer k-mesh changed 24 cases' energies by 0.007 eV on average (0.2% of their mean size), and by at most 0.08.", "With two or more ligands on the atom, one search alone can miss a far lower form. ", "Molecules and crystals passed our check of the changes between like cases, against measured or tabulated enthalpies, which include the vibrations that these energies lack. r²SCAN+rVV10's mean errors, with their shares of the enthalpies' mean size, were 0.17 eV (5%) for 19 sublimations of halides, 0.10 eV (9%) for 13 gaseous dimers and adducts, 0.31 eV (33%) for 9 gas reactions that each exchange two to four F for Cl (half of it from InF₃ alone) and 0.33 eV (35%) for 4 reactions that form gaseous acetylacetonates. In the first two groups its values mostly lie above the enthalpies. On r²SCAN+rVV10's structures the four shares were 4, 8, 50 and 52% in HSE06-D3(BJ); 11, 10, 39 and 46% in rev-vdW-DF2; 43, 42, 41 and 53% in RPBE; 4, 5, 35 and 24% in ωB97M-V.", "Energies are electronic ones, extrapolated to no smearing, with no zero-point, thermal or entropy terms and no spin–orbit coupling. They hold for this slab and coverage, and the slab's size wasn't varied for this case.", "These are differences between minima. No barrier was calculated, nor any decomposition of the ligands, and each gas is the one written molecule, though some would condense or form larger ones."], "values": [{"quantity": "energy to take up the last ligand from its acid", "definition": "[the surface with 1 NMe₂ on its La atom and 1 F fewer] + HNMe₂ → [the surface with 2 NMe₂ on its La atom and 2 F fewer] + HF", "eV": {"r²SCAN+rVV10": 1.74, "HSE06-D3(BJ)": 1.61, "rev-vdW-DF2": 1.71, "RPBE": 2.36, "ωB97M-V": 1.75}, "agreement": "The 4 methods with dispersion agree on the sign, and span 0.14 eV, or 8% of r²SCAN+rVV10's value. RPBE, without dispersion, has the same sign as r²SCAN+rVV10."}, {"quantity": "energy for the atom to leave with its ligands", "definition": "[the surface with 2 NMe₂ on its La atom and 2 F fewer] → [the surface without its La atom and 3 F] + LaF(NMe₂)₂", "eV": {"r²SCAN+rVV10": 5.78, "HSE06-D3(BJ)": 5.48, "rev-vdW-DF2": 4.83, "RPBE": 1.57, "ωB97M-V": 6.08}, "agreement": "The 4 methods with dispersion agree on the sign, and span 1.25 eV, or 22% of r²SCAN+rVV10's value. RPBE, without dispersion, has the same sign as r²SCAN+rVV10."}, {"quantity": "energy for the atom to leave as its plain halide", "definition": "[the starting surface] → [the surface without its La atom and 3 F] + LaF₃", "eV": {"r²SCAN+rVV10": 6.3, "HSE06-D3(BJ)": 5.88, "rev-vdW-DF2": 5.32, "RPBE": 3.04, "ωB97M-V": 6.5}, "agreement": "The 4 methods with dispersion agree on the sign, and span 1.18 eV, or 19% of r²SCAN+rVV10's value. RPBE, without dispersion, has the same sign as r²SCAN+rVV10."}, {"quantity": "energy of the whole removal from this site", "definition": "[the starting surface] + 2 HNMe₂ → [the surface without its La atom and 3 F] + LaF(NMe₂)₂ + 2 HF", "eV": {"r²SCAN+rVV10": 9.34, "HSE06-D3(BJ)": 8.76, "rev-vdW-DF2": 8.27, "RPBE": 6.17, "ωB97M-V": 9.59}, "agreement": "The 4 methods with dispersion agree on the sign, and span 1.32 eV, or 14% of r²SCAN+rVV10's value. RPBE, without dispersion, has the same sign as r²SCAN+rVV10."}, {"quantity": "energy of the whole removal from the bulk crystal", "definition": "[one La atom's share of the bulk crystal] + 2 HNMe₂ → LaF(NMe₂)₂ + 2 HF", "eV": {"r²SCAN+rVV10": 7.6, "HSE06-D3(BJ)": 7.29, "rev-vdW-DF2": 6.88, "RPBE": 5.51, "ωB97M-V": 7.82}, "agreement": "The 4 methods with dispersion agree on the sign, and span 0.94 eV, or 12% of r²SCAN+rVV10's value. RPBE, without dispersion, has the same sign as r²SCAN+rVV10."}, {"quantity": "energy to take up the last ligand from another reagent", "definition": "[the surface with 1 NMe₂ on its La atom and 1 F fewer] + Ga(NMe₂)₃ → [the surface with 2 NMe₂ on its La atom and 2 F fewer] + GaF(NMe₂)₂", "eV": {"r²SCAN+rVV10": 1.01, "HSE06-D3(BJ)": 0.93, "rev-vdW-DF2": 1.02, "RPBE": 1.45, "ωB97M-V": 1.05}, "agreement": "The 4 methods with dispersion agree on the sign, and span 0.12 eV, or 12% of r²SCAN+rVV10's value. RPBE, without dispersion, has the same sign as r²SCAN+rVV10."}, {"quantity": "energy of the whole removal from this site by that reagent", "definition": "[the starting surface] + 2 Ga(NMe₂)₃ → [the surface without its La atom and 3 F] + LaF(NMe₂)₂ + 2 GaF(NMe₂)₂", "eV": {"r²SCAN+rVV10": 7.87, "HSE06-D3(BJ)": 7.39, "rev-vdW-DF2": 6.89, "RPBE": 4.35, "ωB97M-V": 8.19}, "agreement": "The 4 methods with dispersion agree on the sign, and span 1.30 eV, or 17% of r²SCAN+rVV10's value. RPBE, without dispersion, has the same sign as r²SCAN+rVV10."}], "notes": ["In the search for the surface with 2 NMe₂ on its La atom and 2 F fewer, the learned potential met a form 0.47 eV below its own lowest, in which a ligand broke up or bonded to another atom than a metal's, and which DFT didn't calculate. That form was passed over, so the state may be metastable."], "states": {"about": "All of these are r²SCAN+rVV10's, unless a key names another method. An atom's number is its place in the cell, and a bonded neighbour is any atom within about 1.3 times the sum of the covalent radii. A slab's gap and edges are those of the whole thin slab at its k-points, surface states and underside included, so they aren't the material's own. Where a molecule has no bound empty level, its LUMO is a state of its box. The dipole is the whole cell's, and is positive where its positive end is on top. Numbers differ from state to state. Positions are those of the reacting atom, its ligands and their bonded neighbours, or of the atoms around a vacancy, with the vacuum along +z.", "each": [{"state": "the starting surface", "formula": "La₂₇F₈₁", "bonded_neighbours_Å": {"La27": "9 F at 2.37 to 2.97"}, "bonds_that_tie_it_to_the_surface_Å": {"La27": [2.37, 2.41, 2.42, 2.43, 2.48, 2.49, 2.51, 2.59, 2.97]}, "bader_charges_e": {"La27": 2.39}, "gap_eV": {"r²SCAN+rVV10": 6.93, "HSE06-D3(BJ)": 9.03}, "band_edges_from_the_vacuum_eV": {"r²SCAN+rVV10": {"highest_filled": -8.97, "lowest_empty": -2.04}, "HSE06-D3(BJ)": {"highest_filled": -10.04, "lowest_empty": -1.01}}, "dipole_e_Å": 0.01, "positions_Å": "La27 4.07 2.27 14.47; F65 6.55 1.16 13.26; F75 4.26 2.13 12.07; F83 3.93 4.47 13.26; F84 1.91 1.52 13.26; F85 4.13 0.00 13.67; F86 2.06 3.58 15.10; F87 6.19 3.58 14.66; F98 5.65 0.96 15.67; F99 2.54 0.83 15.67"}, {"state": "the surface with 1 NMe₂ on its La atom and 1 F fewer", "formula": "La₂₇C₂H₆NF₈₀", "other_starts_relaxed_by_dft_lie_higher_by_eV": [0.0, 0.0, 0.02], "bonded_neighbours_Å": {"La27": "8 F at 2.40 to 2.98, N108 2.54"}, "bonds_that_tie_it_to_the_surface_Å": {"La27": [2.4, 2.41, 2.44, 2.49, 2.5, 2.59, 2.68, 2.98]}, "ligands'_bonds_to_metal_atoms_Å": ["NMe₂: N108–La7 2.75, N108–La27 2.54"], "rise_from_its_starting_place_Å": 0.02, "bader_charges_e": {"La27": 2.34, "N108": -1.21, "sum over the ligands": -0.65}, "gap_eV": {"r²SCAN+rVV10": 3.34, "HSE06-D3(BJ)": 4.89}, "dipole_e_Å": 0.22}, {"state": "the surface with 2 NMe₂ on its La atom and 2 F fewer", "formula": "La₂₇C₄H₁₂N₂F₇₉", "other_starts_relaxed_by_dft_lie_higher_by_eV": [0.05, 0.09, 0.23], "bonded_neighbours_Å": {"La27": "8 F at 2.45 to 2.98, N107 2.56, N116 2.84"}, "bonds_that_tie_it_to_the_surface_Å": {"La27": [2.45, 2.45, 2.48, 2.5, 2.54, 2.76, 2.84, 2.98]}, "ligands'_bonds_to_metal_atoms_Å": ["NMe₂: N107–La19 2.70, N107–La27 2.56", "NMe₂: N116–La14 2.58, N116–La27 2.84, C117–La14 2.82"], "rise_from_its_starting_place_Å": 0.17, "bader_charges_e": {"La27": 2.32, "N107": -1.2, "N116": -1.18, "sum over the ligands": -1.31}, "gap_eV": {"r²SCAN+rVV10": 3.34, "HSE06-D3(BJ)": 4.84}, "band_edges_from_the_vacuum_eV": {"r²SCAN+rVV10": {"highest_filled": -5.05, "lowest_empty": -1.71}, "HSE06-D3(BJ)": {"highest_filled": -5.64, "lowest_empty": -0.8}}, "dipole_e_Å": 0.28, "positions_Å": "La7 6.33 -1.43 14.40; La14 2.08 -1.02 14.45; La19 8.25 2.38 14.59; La27 4.18 2.35 14.64; F74 4.24 1.89 12.21; F82 3.72 4.36 13.15; F83 1.91 1.32 13.45; F84 4.31 -0.08 14.38; F85 2.05 3.46 15.12; F86 6.21 3.69 14.07; F96 4.27 5.05 15.55; F97 6.53 0.99 13.43; N107 6.14 2.02 16.25; C108 6.30 3.14 17.18; C109 6.13 0.82 17.07; H110 7.24 3.09 17.75; H111 5.49 3.17 17.93; H112 6.29 4.09 16.66; H113 7.12 0.54 17.46; H114 5.73 -0.05 16.53; H115 5.47 0.92 17.94; N116 2.54 0.72 16.30; C117 2.96 -0.44 17.07; C118 1.48 1.33 17.09; H119 2.13 -1.16 17.25; H120 3.33 -0.19 18.07; H121 3.77 -1.00 16.59; H122 0.55 0.73 17.12; H123 1.24 2.34 16.74; H124 1.78 1.47 18.14"}, {"state": "HNMe₂", "formula": "C₂H₇N", "bonded_neighbours_Å": {"H1": "N2 1.01"}, "bader_charges_e": {"H1": 0.34, "N2": -1.03}}, {"state": "HF", "formula": "HF", "bonded_neighbours_Å": {"H1": "F2 0.92"}, "bader_charges_e": {"H1": 0.72, "F2": -0.72}}, {"state": "the surface without its La atom and 3 F", "formula": "La₂₆F₇₈", "other_starts_relaxed_by_dft_lie_higher_by_eV": [0.05, 0.15], "bonded_neighbours_Å": {"F82": "La15 2.37, La26 2.47, La14 2.67", "F73": "La25 2.37, La26 2.58, La24 2.66", "F81": "La5 2.45, La24 2.46, La22 2.61", "F94": "La7 2.43, La19 2.55, La25 2.61", "F84": "La19 2.33, La22 2.37", "F83": "La7 2.31, La14 2.42", "F95": "La14 2.32, La15 2.37", "La15": "8 F at 2.37 to 2.96"}, "gap_eV": {"r²SCAN+rVV10": 6.39, "HSE06-D3(BJ)": 8.53}, "dipole_e_Å": 0.2, "positions_Å": "La15 0.14 2.26 14.46; F73 4.30 2.24 11.92; F81 4.04 4.77 13.41; F82 2.01 1.29 13.35; F83 4.10 -0.75 15.29; F84 -5.83 3.83 15.07; F94 6.53 1.07 13.49; F95 1.17 0.60 15.81"}, {"state": "LaF(NMe₂)₂", "formula": "LaC₄H₁₂N₂F", "other_starts_relaxed_by_dft_lie_higher_by_eV": [0.0], "bonded_neighbours_Å": {"La1": "F2 2.13, N3 2.27, N12 2.27, C13 3.13, C5 3.21"}, "bader_charges_e": {"La1": 2.04, "F2": -0.77, "N3": -1.24, "N12": -1.24}, "homo_lumo_gap_eV": {"r²SCAN+rVV10": 3.17, "HSE06-D3(BJ)": 3.62}, "positions_Å": "La1 8.95 10.24 8.67; F2 10.78 10.93 7.81; N3 8.11 8.24 8.00; C4 8.54 7.37 6.93; C5 7.02 7.68 8.75; H6 9.38 7.82 6.38; H7 7.74 7.18 6.20; H8 8.88 6.39 7.29; H9 7.27 6.72 9.22; H10 6.13 7.50 8.12; H11 6.71 8.36 9.55; N12 8.59 10.82 10.84; C13 9.47 11.88 11.28; C14 7.74 10.36 11.91; H15 10.13 12.22 10.47; H16 10.12 11.57 12.11; H17 8.92 12.77 11.63; H18 7.09 9.55 11.57; H19 8.32 9.98 12.77; H20 7.09 11.16 12.30"}, {"state": "LaF₃", "formula": "LaF₃", "bonded_neighbours_Å": {"La1": "F2 2.10, F3 2.10, F4 2.10"}, "bader_charges_e": {"La1": 2.24, "F4": -0.75}}, {"state": "Ga(NMe₂)₃", "formula": "GaC₆H₁₈N₃", "bonded_neighbours_Å": {"Ga1": "N11 1.81, N20 1.81, N2 1.81"}, "bader_charges_e": {"Ga1": 1.65, "N20": -1.27}}, {"state": "GaF(NMe₂)₂", "formula": "GaC₄H₁₂N₂F", "bonded_neighbours_Å": {"Ga1": "F2 1.76, N3 1.79, N12 1.79"}, "bader_charges_e": {"Ga1": 1.75, "F2": -0.75, "N12": -1.28}}]}, "run_times": ["r²SCAN+rVV10 relaxation in our DFT code, with the learned potential PET-MAD choosing the steps, 15 runs (104 to 124 atoms): 36 to 263 s each on 16 vCPUs (AMD EPYC, Intel Xeon).", "r²SCAN+rVV10 single point in our DFT code, with a search for lower electronic states, 15 runs (104 to 124 atoms): 54 to 504 s each on 16 vCPUs (AMD EPYC, Intel Xeon).", "search for low forms with the learned potential PET-MAD and D3(BJ), 7 runs (104 to 124 atoms): 1,548 to 3,701 s each on 16 vCPUs (AMD EPYC, Intel Xeon).", "search for low forms with the learned potential PET-MAD and D3(BJ) (108 atoms): 1,878 s on 32 vCPUs (AMD EPYC).", "rev-vdW-DF2 single point in our DFT code, with a search for lower electronic states, 5 runs (104 to 124 atoms): 42 to 100 s each on 16 vCPUs (AMD EPYC, Intel Xeon).", "RPBE single point in our DFT code, with a search for lower electronic states, 5 runs (104 to 124 atoms): 34 to 60 s each on 16 vCPUs (AMD EPYC).", "HSE06-D3(BJ) single point in our DFT code, with a search for lower electronic states, 2 runs (104 to 108 atoms): 15 to 16 s each on one H100.", "ωB97M-V single point in our DFT code, with a search for lower electronic states, 3 runs (104 to 108 atoms): 33 to 36 s each on one H200.", "HSE06-D3(BJ) single point in our DFT code, with a search for lower electronic states, 2 runs (116 to 124 atoms): 521 to 546 s each on 16 vCPUs (Intel Xeon).", "ωB97M-V single point in our DFT code, with a search for lower electronic states, 2 runs (116 to 124 atoms): 958 to 1,296 s each on 16 vCPUs (AMD EPYC).", "search for a molecule's low forms with the learned potential OrbMol-v2, 6 runs (2 to 28 atoms): 16 to 105 s each on 8 vCPUs (AMD EPYC, Intel Xeon).", "r²SCAN+rVV10 relaxation of a molecule in our DFT code, with the learned potential OrbMol-v2 choosing the steps, 7 runs (2 to 28 atoms): 12 to 137 s each on 16 vCPUs (AMD EPYC, Intel Xeon).", "r²SCAN+rVV10 single point of a molecule in our DFT code, with a search for lower electronic states, 3 runs (2 to 10 atoms): 30 to 39 s each on 8 vCPUs (AMD EPYC).", "rev-vdW-DF2 single point of a molecule in our DFT code, with a search for lower electronic states, 3 runs (2 to 10 atoms): 18 to 26 s each on 8 vCPUs (AMD EPYC).", "RPBE single point of a molecule in our DFT code, with a search for lower electronic states, 3 runs (2 to 10 atoms): 9 to 13 s each on 8 vCPUs (AMD EPYC).", "HSE06-D3(BJ) single point of a molecule in our DFT code, with a search for lower electronic states, 3 runs (2 to 10 atoms): 19 to 29 s each on 8 vCPUs (AMD EPYC).", "ωB97M-V single point of a molecule in our DFT code, with a search for lower electronic states, 3 runs (2 to 10 atoms): 66 to 84 s each on 8 vCPUs (AMD EPYC).", "r²SCAN+rVV10 single point of a molecule in our DFT code, with a search for lower electronic states, 4 runs (20 to 28 atoms): 36 to 150 s each on 16 vCPUs (AMD EPYC, Intel Xeon).", "rev-vdW-DF2 single point of a molecule in our DFT code, with a search for lower electronic states, 3 runs (20 to 28 atoms): 24 to 35 s each on 16 vCPUs (AMD EPYC).", "RPBE single point of a molecule in our DFT code, with a search for lower electronic states, 3 runs (20 to 28 atoms): 15 to 61 s each on 16 vCPUs (AMD EPYC, Intel Xeon).", "HSE06-D3(BJ) single point of a molecule in our DFT code, with a search for lower electronic states (20 atoms): 124 s on 16 vCPUs (Intel Xeon).", "ωB97M-V single point of a molecule in our DFT code, with a search for lower electronic states (20 atoms): 299 s on 16 vCPUs (Intel Xeon).", "HSE06-D3(BJ) single point in our DFT code, with a search for lower electronic states (104 atoms): 16 s on one H200.", "HSE06-D3(BJ) single point of a molecule in our DFT code, with a search for lower electronic states, 2 runs (20 to 28 atoms): 13 to 15 s each on one H200.", "ωB97M-V single point of a molecule in our DFT code, with a search for lower electronic states, 2 runs (20 to 28 atoms): 17 to 29 s each on one H200.", "r²SCAN+rVV10 single point of the bulk crystal in our DFT code, with a search for lower electronic states (24 atoms): 11 s on 16 vCPUs (AMD EPYC).", "rev-vdW-DF2 single point of the bulk crystal in our DFT code, with a search for lower electronic states (24 atoms): 9 s on 16 vCPUs (AMD EPYC).", "RPBE single point of the bulk crystal in our DFT code, with a search for lower electronic states (24 atoms): 9 s on 16 vCPUs (AMD EPYC).", "HSE06-D3(BJ) single point of the bulk crystal in our DFT code, with a search for lower electronic states (24 atoms): 364 s on 16 vCPUs (AMD EPYC).", "ωB97M-V single point of the bulk crystal in our DFT code, with a search for lower electronic states (24 atoms): 36 s on one H200."]}